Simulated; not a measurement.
{"formula": "Cs2MnI2Br4", "space_group": "I4/mmm", "property": "refractive index and optical absorption", "method": {"name": "r²SCAN+U+rVV10 by independent particles, moved to HSE06's gap, without excitons, local fields, phonons or spin–orbit coupling", "program": "dft", "known_error": "In our test on PbTe, whose gap spin–orbit coupling nearly closes, this method falsely made it a solar cell of 28% efficiency."}, "notes": ["Spin–orbit coupling, which is left out, may change the gap and this spectrum.", "HSE06 can hold up moments and open a false gap in a compound that is really a metal, as many with one d electron or a mixed valence are.", "The onsets share the error of HSE06's gap. In our tests on 44 magnetic insulators of 3d metals, HSE06 missed the measured gap, mostly an edge of absorption, by 0.7 eV on average, and was usually too wide.", "The remaining notes are on the crystal's structure and ground state.", "In our tests on five chlorides and bromides, the gap in r²SCAN with a U was up to 1.5 eV too narrow.", "With spin–orbit coupling a gap in r²SCAN+U+rVV10 is usually too narrow, so it needn't be nearer the real one than the gap without.", "r²SCAN+U+rVV10 can choose the wrong magnetic order, or give one to a crystal that really has none."], "caution": "Some of these results are doubtful; see the notes after them.", "values": {"refractive_index_at_long_wavelengths": 2.6, "electronic_permittivity": 6.75, "refractive_index_at_589_nm": 2.1, "refractive_index_at_589_nm_by_polarisation": {"across c": 1.68, "along c": 2.77}, "birefringence_at_long_wavelengths": 0.233, "birefringence_at_589_nm": 1.09, "abbe_number": null, "onset_of_direct_absorption_at_1_per_μm_eV": 1.04, "onset_above_band_gap_eV": 0.44, "onset_of_direct_absorption_at_10_per_μm_eV": 1.47, "direct_absorption_at_589_nm_per_μm": 37, "efficiency_of_an_ideal_solar_cell_0.5_μm_thick_by_direct_absorption_percent": 13.9}, "structure": {"cell": {"a": 8.299, "c": 9.237}, "sites": [["Cs", "4d", 0, 0.5, 0.25], ["Mn", "2a", 0, 0, 0], ["I", "4e", 0, 0, 0.3234], ["Br", "8h", 0.2097, 0.2097, 0]], "relaxed_in": "r²SCAN+U+rVV10 (U = 1.7 eV on Mn)", "starting_structure": "a calculated one from the Alexandria database"}, "ground_state": {"method": "r²SCAN+U+rVV10", "program": "dft", "energy_above_hull_meV_per_atom": 109, "magnetic_order": "ferromagnetic"}, "notes_on_the_results": {"notes": ["Spin–orbit coupling takes much of r²SCAN+U+rVV10's gap, so this spectrum, which lacks it, may be far from the real one.", "Every transition is moved up by 0.58 eV, which makes the least direct gap 0.94 eV, as in HSE06. The band gap in HSE06 is 0.61 eV, and without a phonon or the flip of a spin nothing is absorbed between the two.", "The transition across r²SCAN+U+rVV10's least direct gap, at Γ, is forbidden or nearly so: its Kane energy 2|p|²/m is under 0.01 eV. The first transition at that point whose mean Kane energy is 1 eV or more lies 0.51 eV higher.", "Some polarisation reaches 1 per μm at 1.02 eV, and at 1.14 eV all of them do, a spread of 0.12 eV. By axis, it is first reached at 1.02 eV across c and 1.14 eV along c.", "Up to 8 eV, the mean ε₂, smoothed by 0.1 eV, has peaks of 9.1 at 1.7 eV, 2.9 at 4.2 eV and 1.5 at 5.2 eV.", "Light of 589 nm lies above the direct gap, so the index there is the real part of a complex one, which we haven't tested and which can change fast with the wavelength. The mean index doesn't rise from 656 nm to 486, where it is 3.01 and 1.35, so it has no Abbe number.", "Sunlight (AM1.5G) offers 62.0 mA/cm² above the band gap of 0.61 eV, of which a film 500 nm thick on a mirror, with no reflection at its front, absorbs 45.9 by direct transitions. With only the radiative loss of a perfect absorber with that gap, a film's efficiency would be 13.9%. That is as uncertain as the absorption near the edge.", "The shift exceeds the gap that it corrects, so the strength of the absorption near the edge is uncertain. Where that absorption is strong, the index is uncertain too, even at long wavelengths. In a magnet one shift for all transitions is crude, and those within an ion's own shell, which colour many such crystals, are missing. If p, d or f levels of I form a band edge, spin–orbit coupling mixes them, which can brighten a weak or forbidden transition, though not one that parity forbids, and can shrink the spread between polarisations.", "The remaining notes are on the crystal's structure and ground state.", "The crystal's relaxation moved far from the starting structure."]}, "run_times": {"this_property": ["HSE06 single point with band energies, 3 runs (9 atoms, 3×3×3 k-mesh, spin-polarised): from 32 s (bands at 5 k-points) to 39 s (bands at 4 k-points) on 16 vCPUs (Intel Xeon), summing to 1.7 min.", "PBEsol+U single point, 2 runs (9 atoms, 2×2×2 k-mesh, spin-polarised): 6 to 7 s each on 4 vCPUs (Intel Xeon).", "PBEsol+U search for the lowest filling of the orbitals (9 atoms, 2×2×2 k-mesh, spin-polarised, light settings): 8 s on 4 vCPUs (Intel Xeon).", "r²SCAN+U+rVV10 single point with independent-particle optics (9 atoms, 128 k-points, 109 bands, k·p interpolation between the k-points, spin-polarised): 1.7 min on 4 vCPUs (Intel Xeon).", "r²SCAN+U+rVV10 single point with independent-particle optics (9 atoms, 128 k-points, 1 k-point for the optics, 18 empty bands, spin-polarised): 95 s on 4 vCPUs (Intel Xeon).", "Together these used 42 vCPU-minutes."]}}